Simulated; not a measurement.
{"formula": "CsCdTiCl6", "space_group": "C2", "property": "band gap", "method": {"name": "HSE06, without phonons or spin–orbit coupling", "program": "dft", "known_error": "In our tests on 44 magnetic insulators of 3d metals, HSE06 missed the measured gap, mostly an edge of absorption, by 0.7 eV on average, and was usually too wide."}, "notes": ["Whether the gap is direct is judged in the zone of the magnetic cell, which is twice as large as the crystal's primitive cell and folds its bands.", "Excitations within a partly filled d shell can absorb light far below this gap.", "The remaining notes are on the crystal's structure and ground state.", "r²SCAN+U+rVV10 can choose the wrong magnetic order, or give one to a crystal that really has none.", "A U can give moments to a compound with one d electron that really has none, as it does the metal SrVO₃, and VO₂, whose ions really pair.", "With a U, an order of the d orbitals can distort a crystal far more than it really does."], "caution": "The crystal's structure or ground state is in some doubt; see the notes after the results.", "structure": {"cell": {"a": 6.637, "b": 11.388, "c": 7.641, "beta": 90.55}, "sites": [["Cs", "2a", 0, 0, 0], ["Cd", "2b", 0, 0.3288, 0.5], ["Ti", "2b", 0, 0.6671, 0.5], ["Cl", "4c", 0.1323, 0.5092, 0.684], ["Cl", "4c", 0.1704, 0.81, 0.6857], ["Cl", "4c", 0.2052, 0.1819, 0.6922]], "relaxed_in": "r²SCAN+U+rVV10 (U = 1.4 eV on Ti)", "starting_structure": "a calculated one from the Alexandria database"}, "values": {"band_gap_eV": 2.86, "gap_type": "direct", "least_direct_gap_eV": 2.86, "sizes_of_the_largest_moments_within_atomic_spheres_μB": {"Ti": 0.83}}, "ground_state": {"method": "r²SCAN+U+rVV10", "program": "dft", "energy_above_hull_meV_per_atom": 47, "band_gap_eV": 1.87, "magnetic_order": "antiferromagnetic", "kind_of_order_is_decided_in_this_method": false}, "notes_on_the_results": {"notes": ["The remaining notes are on the crystal's structure and ground state.", "The crystal's relaxation began in space group P312 with 9 atoms in the primitive cell, and didn't keep that symmetry.", "The magnetic order is undecided, since the lowest states are too close to rank with confidence.", "The gap depends on the order: in r²SCAN+U+rVV10 and on the same k-points, another state, with a net moment of 1.0 μB per formula unit, has a gap that is 0.12 eV narrower."]}, "run_times": {"this_property": ["HSE06 single point with band energies (18 atoms, 12 k-points, bands at 4 k-points, spin-polarised): 41 s on 32 vCPUs (AMD EPYC)."]}}